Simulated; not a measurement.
{"formula": "Zr3AuZn3", "space_group": "Imm2", "property": "Bader charges", "method": {"name": "r²SCAN, with Bader's analysis of the density", "program": "our DFT code", "known_error": "In our tests on over 100 crystals, our DFT code's and VASP's mean charges of an element differed by 0.01 e in the median, and by about 0.3 e at most, in perchlorates, where our DFT code's match a calculation with all the electrons."}, "notes": ["Sites are numbered by element in the order of the structure's list, and are given only where an element's atoms differ by 0.05 e or more.", "A Bader charge is not an oxidation state: in a salt it's usually smaller, and in an alloy it also counts how the atoms share the space.", "Our own script averages the atoms' charges, and gives any maximum of the density on a bond between two like atoms of a non-metal or metalloid to those atoms.", "Electrons between the atoms, as in an electride, count as an atom's unless the density has a maximum there.", "The values leave out spin–orbit coupling."], "caution": "The crystal's structure or ground state is in some doubt; see the notes after the results.", "structure": {"cell": {"a": 3.251, "b": 4.276, "c": 18.667}, "sites": [["Zr", "2a", 0, 0, 0], ["Zr", "2a", 0, 0, 0.401], ["Zr", "2b", 0, 0.5, 0.1971], ["Au", "2b", 0, 0.5, 0.7664], ["Zn", "2a", 0, 0, 0.5584], ["Zn", "2a", 0, 0, 0.8452], ["Zn", "2b", 0, 0.5, 0.629]], "relaxed_in": "r²SCAN", "starting_structure": "a calculated one from the Alexandria database"}, "values": {"mean_charges_e": {"Zr": 1.22, "Au": -1.43, "Zn": -0.74}, "charges_of_unlike_sites_e": {"Zr1": 1.05, "Zr2": 1.09, "Zr3": 1.52, "Zn1": -0.98, "Zn2": -0.68, "Zn3": -0.57}, "mean_basin_volumes_Å3": {"Zr": 16.9, "Au": 24.0, "Zn": 18.4}}, "ground_state": {"method": "r²SCAN", "program": "our DFT code", "energy_above_hull_meV_per_atom": 69, "magnetic_order": "ferromagnetic", "kind_of_order_is_decided_in_this_method": false}, "notes_on_the_results": {"notes": ["The remaining notes are on the crystal's structure and ground state.", "The magnetic order is undecided, since the lowest states are too close to rank with confidence. DFT often gives a metal weak moments that the real one lacks, so this one's may not be real."]}, "run_times": {"this_property": ["Our DFT code, r²SCAN single point with Bader charges (7 atoms, 720 k-points, spin-polarised): 61 s on 16 vCPUs (AMD EPYC)."]}}